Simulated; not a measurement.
{"formula": "Mg2Cd2TeSe3", "space_group": "C2", "property": "shifts of the vibrations at Γ with pressure", "method": {"name": "harmonic modes at Γ, from force constants by displacements in r²SCAN+rVV10, in cells with 2% less and more volume, with the shape and atoms relaxed", "program": "The DFT code, with our own scripts for the modes and their slopes", "known_error": "In our tests on 14 insulators without moments, half of 62 measured slopes, all under 10 cm⁻¹ per GPa, were met within 0.4, and nine in ten within 1.1."}, "notes": ["A Grüneisen parameter is −d ln ν/d ln V, and a slope is that times the frequency over the bulk modulus, both at zero pressure and 0 K.", "Under 50 cm⁻¹ neither a Grüneisen parameter nor a slope counts as a value, since a small error in the forces can change them much.", "In our tests, two codes' Grüneisen parameters differed by up to 0.15 for lines above 170 cm⁻¹, and mostly by up to 0.4 for those from 90 to 150, and none under 90 was compared. For a line near 90 cm⁻¹ that pressure softens fast, they were −5.9 and −4.4.", "Polar modes are taken at their transverse frequencies.", "The cell's angles change too, so the axes' changes needn't add up to the volume's.", "The values leave out spin–orbit coupling.", "The remaining notes are on the crystal's structure and ground state.", "The gap in r²SCAN+rVV10 is typically 20 to 30% too narrow, by our tests.", "With spin–orbit coupling a gap in r²SCAN+rVV10 is usually too narrow, so it needn't be nearer the real one than the gap without."], "structure": {"cell": {"a": 13.672, "b": 6.128, "c": 6.129, "beta": 116.44}, "sites": [["Mg", "4c", 0.132, 0, 0.3975], ["Cd", "4c", 0.128, 0.4753, 0.8691], ["Te", "2a", 0, 0.7496, 0], ["Se", "2b", 0, 0.2245, 0.5], ["Se", "4c", 0.25, 0.2359, 0.2595]], "relaxed_in": "r²SCAN+rVV10", "starting_structure": "a calculated one from the Open Quantum Materials Database"}, "values": {"highest_mode_slope_cm-1_per_GPa": 9.5, "highest_mode_gruneisen_parameter": 1.59, "least_gruneisen_parameter_of_modes_from_50_cm-1": -1.1, "modes": [{"frequency_cm-1": 48, "symmetry": "A", "allowed_in": "Raman and infrared", "gruneisen_parameter": null, "slope_cm-1_per_GPa": null, "kinetic_energy_and_motion": "Cd 60%, Se 21%, Te 16%"}, {"frequency_cm-1": 48, "symmetry": "B", "allowed_in": "Raman and infrared", "gruneisen_parameter": null, "slope_cm-1_per_GPa": null, "kinetic_energy_and_motion": "Cd 57%, Se 24%"}, {"frequency_cm-1": 63, "symmetry": "A", "allowed_in": "Raman and infrared", "gruneisen_parameter": -1.0, "slope_cm-1_per_GPa": -1.3, "kinetic_energy_and_motion": "Cd 59%, Se 26%"}, {"frequency_cm-1": 65, "symmetry": "B", "allowed_in": "Raman and infrared", "gruneisen_parameter": -1.0, "slope_cm-1_per_GPa": -1.4, "kinetic_energy_and_motion": "Cd 35%, Te 26%, Se 26%"}, {"frequency_cm-1": 81, "symmetry": "B", "allowed_in": "Raman and infrared", "gruneisen_parameter": -0.9, "slope_cm-1_per_GPa": -1.5, "kinetic_energy_and_motion": "Se 39%, Te 30%, Cd 16%"}, {"frequency_cm-1": 83, "symmetry": "A", "allowed_in": "Raman and infrared", "gruneisen_parameter": -1.1, "slope_cm-1_per_GPa": -1.9, "kinetic_energy_and_motion": "Se 64%, Mg 19%, Cd 17%"}, {"frequency_cm-1": 144, "symmetry": "A", "allowed_in": "Raman and infrared", "gruneisen_parameter": 1.3, "slope_cm-1_per_GPa": 3.9, "kinetic_energy_and_motion": "Te 47%, Cd 42%"}, {"frequency_cm-1": 148, "symmetry": "B", "allowed_in": "Raman and infrared", "gruneisen_parameter": 1.3, "slope_cm-1_per_GPa": 4.0, "kinetic_energy_and_motion": "Te 52%, Cd 28%, Se 19%"}, {"frequency_cm-1": 153, "symmetry": "B", "allowed_in": "Raman and infrared", "gruneisen_parameter": 1.5, "slope_cm-1_per_GPa": 4.6, "kinetic_energy_and_motion": "Se 52%, Cd 38%; stretches Cd–Se"}, {"frequency_cm-1": 159, "symmetry": "A", "allowed_in": "Raman and infrared", "gruneisen_parameter": 1.4, "slope_cm-1_per_GPa": 4.4, "kinetic_energy_and_motion": "Se 76%, Cd 22%; stretches Cd–Se"}, {"frequency_cm-1": 160, "symmetry": "B", "allowed_in": "Raman and infrared", "gruneisen_parameter": 1.3, "slope_cm-1_per_GPa": 4.4, "kinetic_energy_and_motion": "Se 67%, Te 16%"}, {"frequency_cm-1": 167, "symmetry": "B", "allowed_in": "Raman and infrared", "gruneisen_parameter": 1.4, "slope_cm-1_per_GPa": 4.9, "kinetic_energy_and_motion": "Se 82%; stretches Cd–Se"}, {"frequency_cm-1": 170, "symmetry": "A", "allowed_in": "Raman and infrared", "gruneisen_parameter": 1.49, "slope_cm-1_per_GPa": 5.2, "kinetic_energy_and_motion": "Se 63%, Cd 32%; stretches Cd–Se"}, {"frequency_cm-1": 173, "symmetry": "A", "allowed_in": "Raman and infrared", "gruneisen_parameter": 1.66, "slope_cm-1_per_GPa": 5.9, "kinetic_energy_and_motion": "Se 66%, Cd 33%; stretches Cd–Se"}, {"frequency_cm-1": 178, "symmetry": "B", "allowed_in": "Raman and infrared", "gruneisen_parameter": 1.71, "slope_cm-1_per_GPa": 6.2, "kinetic_energy_and_motion": "Se 72%, Cd 27%; stretches Cd–Se"}, {"frequency_cm-1": 255, "symmetry": "B", "allowed_in": "Raman and infrared", "gruneisen_parameter": 1.67, "slope_cm-1_per_GPa": 8.7, "kinetic_energy_and_motion": "Mg 81%"}, {"frequency_cm-1": 259, "symmetry": "A", "allowed_in": "Raman and infrared", "gruneisen_parameter": 1.37, "slope_cm-1_per_GPa": 7.3, "kinetic_energy_and_motion": "Mg 91%"}, {"frequency_cm-1": 273, "symmetry": "A", "allowed_in": "Raman and infrared", "gruneisen_parameter": 1.97, "slope_cm-1_per_GPa": 11.0, "kinetic_energy_and_motion": "Mg 77%, Se 23%; stretches Mg–Se"}, {"frequency_cm-1": 274, "symmetry": "B", "allowed_in": "Raman and infrared", "gruneisen_parameter": 1.7, "slope_cm-1_per_GPa": 9.5, "kinetic_energy_and_motion": "Mg 88%; stretches Mg–Se"}, {"frequency_cm-1": 284, "symmetry": "B", "allowed_in": "Raman and infrared", "gruneisen_parameter": 1.9, "slope_cm-1_per_GPa": 11.0, "kinetic_energy_and_motion": "Mg 76%, Se 24%; stretches Mg–Se"}, {"frequency_cm-1": 291, "symmetry": "A", "allowed_in": "Raman and infrared", "gruneisen_parameter": 1.59, "slope_cm-1_per_GPa": 9.5, "kinetic_energy_and_motion": "Mg 90%; stretches Mg–Se"}], "bulk_modulus_GPa": 49, "percent_change_of_axes_for_1_percent_of_volume": {"a": 0.33, "b": 0.33, "c": 0.34}}, "ground_state": {"method": "r²SCAN+rVV10", "program": "dft", "energy_above_hull_meV_per_atom": 49, "magnetic_order": "none"}, "notes_on_the_results": {"notes": ["A separate calculation of its harmonic spectrum, by frozen waves, found no imaginary mode at its own wavevectors."]}, "run_times": {"this_property": ["r²SCAN+rVV10 relaxation in a fixed cell, 7 runs (8 atoms, 200 k-points): from 19 s to 31 s (both of those: 3 steps) on 16 vCPUs, summing to 2.8 min.", "r²SCAN+rVV10 finite-difference Γ-point phonons with their ground state, 3 runs (8 atoms, 72 k-points): 71 s to 2.1 min each on 16 vCPUs, summing to 5.4 min.", "Together these used 2.2 vCPU-hours."]}}